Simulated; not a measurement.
{"formula": "SrZrNbIr2", "space_group": "I-4m2", "property": "orbital make-up of the electronic states", "method": {"name": "r²SCAN, with Löwdin's projections of the states", "program": "our DFT code", "known_error": "In our tests on 61 crystals, our DFT code and VASP agreed within 0.05 eV on a centre and 1 point on a share nine times in ten, but another choice of orbitals often changes a share by 10 to 60% of itself, and typically moves a centre by 0.1 eV, or by 0.3 for an early metal's d and 0.7 for a metal's p."}, "notes": ["Our DFT code projects the states on free atoms' orbitals, made orthogonal by Löwdin's method, and our own script averages over energy, so counts and shares are approximate.", "A shell's centre is the mean energy of the middle 80% of its filled states, over all its element's atoms, and its marks are the means around their 10% and 90% points. Its count includes its share of the bonds, so a formally empty shell has one too.", "Energies are from the Fermi level, and states are counted down to −12 eV, or −17 for Zr 4d and Nb 4d. A shell may have gaps between its marks, so its centre is a mean and needn't be a level. Weight in a distant band can pull a mark far out, and the centre too.", "Densities of states are of both spins, and are converged to about 5%, except beside narrow peaks and in dips. Those at the Fermi level are averaged over about 0.1 eV, so beside a steep edge they take in its tail.", "The rest of the states lies in shells that aren't named, such as most elements' outer s, or in no orbital, as between the atoms. Most metals' empty p shells aren't projected on, so their neighbours' counts and shares take in part of that weight.", "The empty d shell of Sr is projected on for the shares, and not for the counts.", "The d shell of Sr is wide enough to take in part of the neighbours' states, so its weight at the Fermi level can be too high.", "These states are calculated without spin–orbit coupling, which would split Ir 5d."], "structure": {"cell": {"a": 4.543, "c": 10.714}, "sites": [["Sr", "2a", 0, 0, 0], ["Zr", "2c", 0, 0.5, 0.25], ["Nb", "2d", 0, 0.5, 0.75], ["Ir", "4e", 0, 0, 0.3769]], "relaxed_in": "r²SCAN", "starting_structure": "a calculated one from the Alexandria database"}, "values": {"filled_shells": {"Zr 4d": {"electrons_per_atom": 3.1, "centre_eV": -2.51, "lower_mark_eV": -4.2, "upper_mark_eV": -0.3}, "Nb 4d": {"electrons_per_atom": 4.3, "centre_eV": -2.3, "lower_mark_eV": -4.1, "upper_mark_eV": -0.3}, "Ir 5d": {"electrons_per_atom": 8.0, "centre_eV": -3.14, "lower_mark_eV": -4.1, "upper_mark_eV": -1.7}}, "states_at_the_fermi_level_per_eV_per_atom": 0.55, "mean_states_per_eV_per_atom_in_ranges_from_the_fermi_level": {"−1.5 to 0 eV": 0.69, "−0.3 to 0 eV": 0.76, "0 to 0.3 eV": 0.4, "0 to 1.5 eV": 0.63}, "shares_at_the_fermi_level_percent": {"Nb 4d": 35, "Zr 4d": 21, "Ir 5d": 17, "Sr 4d": 13, "the rest": 15}, "states_at_the_fermi_level_per_eV_per_atom_of_its_element": {"Sr 4d": 0.35, "Zr 4d": 0.59, "Nb 4d": 0.96, "Ir 5d": 0.23}}, "ground_state": {"method": "r²SCAN", "program": "our DFT code", "energy_above_hull_meV_per_atom": 14, "magnetic_order": "none"}, "notes_on_the_results": {"notes": ["Within 1.5 eV of the Fermi level the density of states, per eV and atom and averaged over about 0.1 eV, is highest (1.37) at the upper end of that range. Within 1.5 eV of the Fermi level it is lowest (0.28) at +0.30 eV."]}, "run_times": {"this_property": ["Our DFT code, r²SCAN single point with density of states, 2 runs (5 atoms, 9×9×9 k-mesh, 16×16×16 k-mesh for the density of states): 73 to 76 s each on 4 vCPUs (AMD EPYC).", "Of these, the runs added for the analysis of the shells (methods run: r²SCAN) used 5.1 vCPU-minutes.", "Of these, the runs added for the analysis of the Fermi level (methods run: r²SCAN) used 4.9 vCPU-minutes.", "A calculation may also rest on runs that weren't added for it."]}}